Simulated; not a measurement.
{"formula": "Cu2ZnO3", "space_group": "Pmmn", "property": "band gap and magnetic moments under pressure", "method": {"name": "r²SCAN, from cells of slightly less and more volume with the shape and atoms relaxed, at 0 K", "program": "dft", "known_error": "In our tests of r²SCAN on nine mostly stiff crystals without moments, the gap's dE/d ln V was on average 1.0 eV from the measured one and its dE/dP 7 meV per GPa, though a soft crystal's error per GPa can be many times that, and those tests say nothing of a magnet's slopes."}, "notes": ["The remaining notes are on the crystal's structure and ground state.", "r²SCAN can choose the wrong magnetic order, or give one to a crystal that really has none."], "caution": "Some of these results are doubtful; see the notes after them.", "structure": {"origin_choice": 2, "cell": {"a": 3.912, "b": 9.52, "c": 3.298}, "sites": [["Cu", "4e", 0.25, 0.5858, 0.1786], ["Zn", "2a", 0.25, 0.25, 0.3239], ["O", "2b", 0.25, 0.75, 0.5166], ["O", "4e", 0.25, 0.0916, 0.8876]], "relaxed_in": "r²SCAN", "starting_structure": "a calculated one from the Open Quantum Materials Database"}, "values": {"gap_slope_with_pressure_meV_per_GPa": -0.5, "gap_slope_with_log_volume_eV": 0.04, "least_direct_gap_slope_with_log_volume_eV": 0.19, "log_moment_slope_with_log_volume": 0.41, "hydrostatic_bulk_modulus_GPa": 84.5}, "ground_state": {"method": "r²SCAN", "program": "dft", "energy_above_hull_meV_per_atom": 65, "band_gap_eV": 1.27, "magnetic_order": "antiferromagnetic"}, "notes_on_the_results": {"notes": ["With 2% less and more volume (steps of 0.02 in ln V), and the shape and atoms relaxed, in the same magnetic order, the pressure changes by +1.83 and −1.55 GPa, which is a bulk modulus of 84.5 GPa. Each 1% of volume changes a by −0.15%, b by 0.39% and c by 0.76%.", "The r²SCAN gap changes by 0 meV when squeezed and by +2 meV when stretched, so dE/d ln V is 0.04 eV and dE/dP is −0.5 meV per GPa. The two sides differ, so that slope is rough.", "The least direct gap changes by −6 meV when squeezed and by +2 meV when stretched, so its dE/d ln V is 0.19 eV and its dE/dP is −2.3 meV per GPa. The two sides differ, so that slope is rough.", "The integral of the spin density's size, which is 0.27 μB per atom, changes by −0.77% when squeezed and by +0.89% when stretched, so d ln m/d ln V is 0.41.", "A slope of under 1 eV in the volume is within the method's error, so even its sign is unsure.", "The remaining notes are on the crystal's structure and ground state.", "Without a U, the gap in r²SCAN of a compound with moments on an open d shell can be several times too narrow."]}, "run_times": {"this_property": ["r²SCAN relaxation in a fixed cell, 7 runs (24 atoms, 144 k-points, spin-polarised): from 21 s (1 step) to 44 s (5 steps) on 16 vCPUs (AMD EPYC), summing to 3.7 min.", "r²SCAN single point with band energies, 3 runs (24 atoms, 144 k-points, spin-polarised): from 18 s (bands at 46 k-points) to 28 s (bands at 47 k-points) on 16 vCPUs (AMD EPYC), summing to 68 s.", "Together these used 78 vCPU-minutes."]}}